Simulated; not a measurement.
{"series": "Defects on C's site in 3C-SiC, at a charge of +3, as scatterers of heat", "what_changes": "the guest", "about": "These values are gathered from the members' own records, and the series may have further members that aren't given here. A pair of members is compared in the methods that have both. The methods disagree on it if two put it in opposite orders, each by more than any stated margin, and it's otherwise too close to tell if one is within that margin. Signs are counted likewise. A percentage is null where the mean size is within the margin. Agreement between methods doesn't show that they're right.", "quantities": [{"quantity": "the thermal resistivity that 1e20 defects per cm³ add at 300 K, in m K/kW", "methods_and_checks": ["Each value is from VASP's force constants in that method, our T-matrix for one defect, and phono3py's Boltzmann equation, with our own sum over the three lowest branches. HSE06 and PBEsol take part of their force constants from r²SCAN, so the three aren't independent. Scattering by free carriers is left out, and for dopants that give them the measured added resistivity is typically four times r²SCAN's. For other impurities r²SCAN's is typically off by a factor of 1.6, either way. Both missed our pass mark of 1.5. Defects nearly always lower the conductivity, so the tally of signs says little here."], "members": [{"member": "H", "note": "It's rough in r²SCAN and HSE06, for a reason that its own record gives.", "r²SCAN": 4.45, "HSE06": 4.15}, {"member": "Li", "note": "In r²SCAN the guest has moved 1.7 Å off the site of the C that it replaces, so it isn't a plain substitution, and is more like an interstitial beside a vacancy.", "r²SCAN": 3.13, "HSE06": 3.24, "PBEsol": 3.6}, {"member": "F", "note": "It's rough in r²SCAN and HSE06, for a reason that its own record gives.", "r²SCAN": 3.07, "HSE06": 2.98}, {"member": "Na", "note": "It's rough in every method, for a reason that its own record gives. In r²SCAN the guest has moved 1.0 Å off the site of the C that it replaces, so it isn't a plain substitution.", "r²SCAN": 5.97, "HSE06": 6.14, "PBEsol": 5.33}, {"member": "Al", "note": "In r²SCAN the guest has moved 1.4 Å off the site of the C that it replaces, so it isn't a plain substitution, and is more like an interstitial beside a vacancy.", "r²SCAN": 4.41, "HSE06": 4.49, "PBEsol": 5.15}, {"member": "Cl", "r²SCAN": 2.15, "HSE06": 2.17, "PBEsol": 2.43}, {"member": "K", "r²SCAN": 3.44, "HSE06": 3.46, "PBEsol": 3.71}, {"member": "Ca", "note": "In r²SCAN the guest has moved 1.0 Å off the site of the C that it replaces, so it isn't a plain substitution.", "r²SCAN": 4.27, "HSE06": 5.24, "PBEsol": 4.91}, {"member": "Sc", "note": "It's rough in r²SCAN and HSE06, for a reason that its own record gives. In r²SCAN the guest has moved 1.0 Å off the site of the C that it replaces, so it isn't a plain substitution, and is more like an interstitial beside a vacancy.", "r²SCAN": 6.03, "HSE06": 6.24, "PBEsol": 5.44}, {"member": "V", "note": "In r²SCAN the guest has moved 1.6 Å off the site of the C that it replaces, so it isn't a plain substitution, and is more like an interstitial beside a vacancy.", "r²SCAN": 4.44, "HSE06": 4.48, "PBEsol": 5.25}, {"member": "Fe", "note": "In r²SCAN the guest has moved 1.5 Å off the site of the C that it replaces, so it isn't a plain substitution, and is more like an interstitial beside a vacancy.", "r²SCAN": 4.28, "HSE06": 4.41, "PBEsol": 4.86}, {"member": "Cu", "note": "In r²SCAN the guest has moved 1.3 Å off the site of the C that it replaces, so it isn't a plain substitution, and is more like an interstitial beside a vacancy.", "r²SCAN": 4.37, "HSE06": 4.43, "PBEsol": 4.89}, {"member": "Br", "r²SCAN": 3.44, "HSE06": 3.46, "PBEsol": 3.82}, {"member": "Y", "note": "In r²SCAN the guest has moved 1.0 Å off the site of the C that it replaces, so it isn't a plain substitution.", "r²SCAN": 5.73, "HSE06": 6.54, "PBEsol": 6.17}, {"member": "Nb", "note": "In r²SCAN the guest has moved 1.4 Å off the site of the C that it replaces, so it isn't a plain substitution, and is more like an interstitial beside a vacancy.", "r²SCAN": 5.38, "HSE06": 5.32, "PBEsol": 5.95}, {"member": "Ag", "r²SCAN": 3.74, "HSE06": 3.73, "PBEsol": 3.93}, {"member": "Sn", "r²SCAN": 4.36, "HSE06": 4.37, "PBEsol": 4.65}, {"member": "I", "r²SCAN": 4.54, "HSE06": 4.55, "PBEsol": 4.91}, {"member": "La", "note": "In r²SCAN the guest has moved 0.9 Å off the site of the C that it replaces, so it isn't a plain substitution.", "r²SCAN": 6.77, "HSE06": 6.9, "PBEsol": 7.36}, {"member": "Gd", "note": "In r²SCAN the guest has moved 1.0 Å off the site of the C that it replaces, so it isn't a plain substitution.", "r²SCAN": 7.35, "HSE06": 8.35, "PBEsol": 7.94}, {"member": "Er", "note": "In r²SCAN the guest has moved 1.0 Å off the site of the C that it replaces, so it isn't a plain substitution, and is more like an interstitial beside a vacancy.", "r²SCAN": 7.55, "HSE06": 8.11, "PBEsol": 8.18}, {"member": "Ta", "note": "In r²SCAN the guest has moved 1.4 Å off the site of the C that it replaces, so it isn't a plain substitution, and is more like an interstitial beside a vacancy.", "r²SCAN": 8.34, "HSE06": 8.23, "PBEsol": 8.93}, {"member": "Au", "r²SCAN": 4.82, "HSE06": 4.68, "PBEsol": 4.92}, {"member": "Pb", "r²SCAN": 5.41, "HSE06": 5.35, "PBEsol": 5.58}], "agreement": {"all methods": {"on_each_member's_sign": {"agree": 24, "disagree": 0}, "on_each_pair's_order": {"agree": 247, "disagree": 28, "too_close_to_tell": 1}}, "HSE06 against r²SCAN": {"on_each_member's_sign": {"agree": 24, "disagree": 0}, "on_each_pair's_order": {"agree": 256, "disagree": 19, "too_close_to_tell": 1}, "mean_difference": 0.149, "mean_absolute_difference_as_percent_of_the_mean_size": 4.4, "mean_absolute_difference_in_changes_between_members_as_percent_of_their_mean_size": 19.4}, "PBEsol against r²SCAN": {"on_each_member's_sign": {"agree": 22, "disagree": 0}, "on_each_pair's_order": {"agree": 214, "disagree": 15, "too_close_to_tell": 2}, "mean_difference": 0.363, "mean_absolute_difference_as_percent_of_the_mean_size": 9.5, "mean_absolute_difference_in_changes_between_members_as_percent_of_their_mean_size": 21.4}}}, {"quantity": "the fall in the conductivity, as a mean over directions, at 300 K with 1e20 defects per cm³, in per cent", "methods_and_checks": ["Each value is from VASP's force constants in that method, our T-matrix for one defect, and phono3py's Boltzmann equation, with our own sum over the three lowest branches. HSE06 and PBEsol take part of their force constants from r²SCAN, so the three aren't independent. Scattering by free carriers is left out, and for dopants that give them the measured added resistivity is typically four times r²SCAN's. For other impurities r²SCAN's is typically off by a factor of 1.6, either way. Both missed our pass mark of 1.5. Defects nearly always lower the conductivity, so the tally of signs says little here."], "members": [{"member": "H", "note": "It's rough in r²SCAN and HSE06, for a reason that its own record gives.", "r²SCAN": 68.0, "HSE06": 68.2}, {"member": "Li", "note": "In r²SCAN the guest has moved 1.7 Å off the site of the C that it replaces, so it isn't a plain substitution, and is more like an interstitial beside a vacancy.", "r²SCAN": 59.9, "HSE06": 62.6, "PBEsol": 62.5}, {"member": "F", "note": "It's rough in r²SCAN and HSE06, for a reason that its own record gives.", "r²SCAN": 59.4, "HSE06": 60.6}, {"member": "Na", "note": "It's rough in every method, for a reason that its own record gives. In r²SCAN the guest has moved 1.0 Å off the site of the C that it replaces, so it isn't a plain substitution.", "r²SCAN": 74.0, "HSE06": 76.1, "PBEsol": 71.1}, {"member": "Al", "note": "In r²SCAN the guest has moved 1.4 Å off the site of the C that it replaces, so it isn't a plain substitution, and is more like an interstitial beside a vacancy.", "r²SCAN": 67.8, "HSE06": 69.9, "PBEsol": 70.4}, {"member": "Cl", "r²SCAN": 50.6, "HSE06": 52.9, "PBEsol": 52.9}, {"member": "K", "r²SCAN": 62.1, "HSE06": 64.1, "PBEsol": 63.2}, {"member": "Ca", "note": "In r²SCAN the guest has moved 1.0 Å off the site of the C that it replaces, so it isn't a plain substitution.", "r²SCAN": 67.0, "HSE06": 73.0, "PBEsol": 69.5}, {"member": "Sc", "note": "It's rough in r²SCAN and HSE06, for a reason that its own record gives. In r²SCAN the guest has moved 1.0 Å off the site of the C that it replaces, so it isn't a plain substitution, and is more like an interstitial beside a vacancy.", "r²SCAN": 74.2, "HSE06": 76.3, "PBEsol": 71.6}, {"member": "V", "note": "In r²SCAN the guest has moved 1.6 Å off the site of the C that it replaces, so it isn't a plain substitution, and is more like an interstitial beside a vacancy.", "r²SCAN": 67.9, "HSE06": 69.8, "PBEsol": 70.8}, {"member": "Fe", "note": "In r²SCAN the guest has moved 1.5 Å off the site of the C that it replaces, so it isn't a plain substitution, and is more like an interstitial beside a vacancy.", "r²SCAN": 67.1, "HSE06": 69.5, "PBEsol": 69.2}, {"member": "Cu", "note": "In r²SCAN the guest has moved 1.3 Å off the site of the C that it replaces, so it isn't a plain substitution, and is more like an interstitial beside a vacancy.", "r²SCAN": 67.6, "HSE06": 69.6, "PBEsol": 69.4}, {"member": "Br", "r²SCAN": 62.1, "HSE06": 64.1, "PBEsol": 63.9}, {"member": "Y", "note": "In r²SCAN the guest has moved 1.0 Å off the site of the C that it replaces, so it isn't a plain substitution.", "r²SCAN": 73.2, "HSE06": 77.2, "PBEsol": 74.1}, {"member": "Nb", "note": "In r²SCAN the guest has moved 1.4 Å off the site of the C that it replaces, so it isn't a plain substitution, and is more like an interstitial beside a vacancy.", "r²SCAN": 72.0, "HSE06": 73.3, "PBEsol": 73.3}, {"member": "Ag", "r²SCAN": 64.1, "HSE06": 65.9, "PBEsol": 64.5}, {"member": "Sn", "r²SCAN": 67.5, "HSE06": 69.3, "PBEsol": 68.3}, {"member": "I", "r²SCAN": 68.4, "HSE06": 70.2, "PBEsol": 69.4}, {"member": "La", "note": "In r²SCAN the guest has moved 0.9 Å off the site of the C that it replaces, so it isn't a plain substitution.", "r²SCAN": 76.4, "HSE06": 78.1, "PBEsol": 77.3}, {"member": "Gd", "note": "In r²SCAN the guest has moved 1.0 Å off the site of the C that it replaces, so it isn't a plain substitution.", "r²SCAN": 77.8, "HSE06": 81.2, "PBEsol": 78.6}, {"member": "Er", "note": "In r²SCAN the guest has moved 1.0 Å off the site of the C that it replaces, so it isn't a plain substitution, and is more like an interstitial beside a vacancy.", "r²SCAN": 78.3, "HSE06": 80.7, "PBEsol": 79.1}, {"member": "Ta", "note": "In r²SCAN the guest has moved 1.4 Å off the site of the C that it replaces, so it isn't a plain substitution, and is more like an interstitial beside a vacancy.", "r²SCAN": 79.9, "HSE06": 81.0, "PBEsol": 80.5}, {"member": "Au", "r²SCAN": 69.7, "HSE06": 70.7, "PBEsol": 69.5}, {"member": "Pb", "r²SCAN": 72.1, "HSE06": 73.5, "PBEsol": 72.1}], "agreement": {"margin": 1.0, "all methods": {"on_each_member's_sign": {"agree": 24, "disagree": 0}, "on_each_pair's_order": {"agree": 220, "disagree": 6, "too_close_to_tell": 50}}, "HSE06 against r²SCAN": {"on_each_member's_sign": {"agree": 24, "disagree": 0}, "on_each_pair's_order": {"agree": 232, "disagree": 2, "too_close_to_tell": 42}, "mean_difference": 2.11, "mean_absolute_difference_as_percent_of_the_mean_size": 3.1, "mean_absolute_difference_in_changes_between_members_as_percent_of_their_mean_size": 14.5}, "PBEsol against r²SCAN": {"on_each_member's_sign": {"agree": 22, "disagree": 0}, "on_each_pair's_order": {"agree": 188, "disagree": 3, "too_close_to_tell": 40}, "mean_difference": 0.977, "mean_absolute_difference_as_percent_of_the_mean_size": 2.2, "mean_absolute_difference_in_changes_between_members_as_percent_of_their_mean_size": 20.7}}}, {"quantity": "the guest's mean stiffness against being moved alone, as a change in per cent from that of the atom that it replaces", "methods_and_checks": ["Each value is from VASP's force constants in that method, our T-matrix for one defect, and phono3py's Boltzmann equation, with our own sum over the three lowest branches. HSE06 and PBEsol take part of their force constants from r²SCAN, so the three aren't independent. Scattering by free carriers is left out, and for dopants that give them the measured added resistivity is typically four times r²SCAN's. For other impurities r²SCAN's is typically off by a factor of 1.6, either way. Both missed our pass mark of 1.5."], "members": [{"member": "H", "note": "It's rough in r²SCAN and HSE06, for a reason that its own record gives.", "r²SCAN": -92.0, "HSE06": -92.0}, {"member": "Li", "note": "In r²SCAN the guest has moved 1.7 Å off the site of the C that it replaces, so it isn't a plain substitution, and is more like an interstitial beside a vacancy.", "r²SCAN": -54.0, "HSE06": -55.0, "PBEsol": -54.0}, {"member": "F", "note": "It's rough in r²SCAN and HSE06, for a reason that its own record gives.", "r²SCAN": -86.0, "HSE06": -86.0}, {"member": "Na", "note": "It's rough in every method, for a reason that its own record gives. In r²SCAN the guest has moved 1.0 Å off the site of the C that it replaces, so it isn't a plain substitution.", "r²SCAN": -63.0, "HSE06": -65.0, "PBEsol": -68.0}, {"member": "Al", "note": "In r²SCAN the guest has moved 1.4 Å off the site of the C that it replaces, so it isn't a plain substitution, and is more like an interstitial beside a vacancy.", "r²SCAN": -29.0, "HSE06": -32.0, "PBEsol": -32.0}, {"member": "Cl", "r²SCAN": -56.0, "HSE06": -57.0, "PBEsol": -58.0}, {"member": "K", "r²SCAN": -76.0, "HSE06": -76.0, "PBEsol": -77.0}, {"member": "Ca", "note": "In r²SCAN the guest has moved 1.0 Å off the site of the C that it replaces, so it isn't a plain substitution.", "r²SCAN": -47.0, "HSE06": -48.0, "PBEsol": -48.0}, {"member": "Sc", "note": "It's rough in r²SCAN and HSE06, for a reason that its own record gives. In r²SCAN the guest has moved 1.0 Å off the site of the C that it replaces, so it isn't a plain substitution, and is more like an interstitial beside a vacancy.", "r²SCAN": -33.0, "HSE06": -32.0, "PBEsol": -39.0}, {"member": "V", "note": "In r²SCAN the guest has moved 1.6 Å off the site of the C that it replaces, so it isn't a plain substitution, and is more like an interstitial beside a vacancy.", "r²SCAN": 16.0, "HSE06": 15.0, "PBEsol": 20.0}, {"member": "Fe", "note": "In r²SCAN the guest has moved 1.5 Å off the site of the C that it replaces, so it isn't a plain substitution, and is more like an interstitial beside a vacancy.", "r²SCAN": -21.0, "HSE06": -25.0, "PBEsol": -17.0}, {"member": "Cu", "note": "In r²SCAN the guest has moved 1.3 Å off the site of the C that it replaces, so it isn't a plain substitution, and is more like an interstitial beside a vacancy.", "r²SCAN": -49.0, "HSE06": -51.0, "PBEsol": -49.0}, {"member": "Br", "r²SCAN": -41.0, "HSE06": -42.0, "PBEsol": -43.0}, {"member": "Y", "note": "In r²SCAN the guest has moved 1.0 Å off the site of the C that it replaces, so it isn't a plain substitution.", "r²SCAN": -26.0, "HSE06": -25.0, "PBEsol": -27.0}, {"member": "Nb", "note": "In r²SCAN the guest has moved 1.4 Å off the site of the C that it replaces, so it isn't a plain substitution, and is more like an interstitial beside a vacancy.", "r²SCAN": 31.0, "HSE06": 31.0, "PBEsol": 32.0}, {"member": "Ag", "r²SCAN": -48.0, "HSE06": -53.0, "PBEsol": -49.0}, {"member": "Sn", "r²SCAN": -29.0, "HSE06": -33.0, "PBEsol": -31.0}, {"member": "I", "r²SCAN": -18.0, "HSE06": -20.0, "PBEsol": -22.0}, {"member": "La", "note": "In r²SCAN the guest has moved 0.9 Å off the site of the C that it replaces, so it isn't a plain substitution.", "r²SCAN": -20.0, "HSE06": -20.0, "PBEsol": -21.0}, {"member": "Gd", "note": "In r²SCAN the guest has moved 1.0 Å off the site of the C that it replaces, so it isn't a plain substitution.", "r²SCAN": -21.0, "HSE06": -18.0, "PBEsol": -22.0}, {"member": "Er", "note": "In r²SCAN the guest has moved 1.0 Å off the site of the C that it replaces, so it isn't a plain substitution, and is more like an interstitial beside a vacancy.", "r²SCAN": -25.0, "HSE06": -24.0, "PBEsol": -26.0}, {"member": "Ta", "note": "In r²SCAN the guest has moved 1.4 Å off the site of the C that it replaces, so it isn't a plain substitution, and is more like an interstitial beside a vacancy.", "r²SCAN": 41.0, "HSE06": 41.0, "PBEsol": 42.0}, {"member": "Au", "r²SCAN": -32.0, "HSE06": -38.0, "PBEsol": -34.0}, {"member": "Pb", "r²SCAN": -31.0, "HSE06": -34.0, "PBEsol": -34.0}], "agreement": {"margin": 2.0, "all methods": {"on_each_member's_sign": {"agree": 24, "disagree": 0}, "on_each_pair's_order": {"agree": 253, "disagree": 4, "too_close_to_tell": 19}}, "HSE06 against r²SCAN": {"on_each_member's_sign": {"agree": 24, "disagree": 0}, "on_each_pair's_order": {"agree": 255, "disagree": 0, "too_close_to_tell": 21}, "mean_difference": -1.25, "mean_absolute_difference_as_percent_of_the_mean_size": 4.3, "mean_absolute_difference_in_changes_between_members_as_percent_of_their_mean_size": 6.7}, "PBEsol against r²SCAN": {"on_each_member's_sign": {"agree": 22, "disagree": 0}, "on_each_pair's_order": {"agree": 213, "disagree": 1, "too_close_to_tell": 17}, "mean_difference": -1.18, "mean_absolute_difference_as_percent_of_the_mean_size": 5.7, "mean_absolute_difference_in_changes_between_members_as_percent_of_their_mean_size": 8.6}}}]}